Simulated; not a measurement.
{"formula": "SiC", "space_group": "P3m1", "property": "electronic permittivity and Born charges", "method": {"name": "HSE06 perturbation theory, with the ions held, on the structure from r²SCAN", "program": "our DFT code", "known_error": "In our tests of HSE06 on 19 crystals without moments, the electronic permittivity was typically 2% from the measured one, and at worst 35% too low."}, "notes": ["The indices and the reflectance, at normal incidence, hold well below the gap and above the vibrations, and the polarisability is by Clausius and Mossotti's relation. A single permittivity is a mean over directions, and the single index and the reflectance follow from the mean electronic permittivity. The principal indices are listed lowest first, and the birefringence is their spread.", "Tensors have x along a and y in the plane of a and b, and a Born tensor is that of the atom at its site's listed position, with a row for each direction of the field. An element's sites are numbered in the structure's order.", "The structure's stability wasn't tested in HSE06.", "The remaining notes are on the crystal's structure and ground state.", "The gap in r²SCAN is typically 20 to 30% too narrow, by our tests."], "caution": "The crystal's structure or ground state is in some doubt; see the notes after the results.", "structure": {"cell": {"a": 3.078, "c": 12.593}, "sites": [["Si", "1a", 0, 0, 0], ["Si", "1a", 0, 0, 0.4005], ["Si", "1b", "1/3", "2/3", 0.2001], ["Si", "1b", "1/3", "2/3", 0.6005], ["Si", "1c", "2/3", "1/3", 0.8003], ["C", "1a", 0, 0, 0.15], ["C", "1a", 0, 0, 0.5509], ["C", "1b", "1/3", "2/3", 0.3505], ["C", "1b", "1/3", "2/3", 0.7505], ["C", "1c", "2/3", "1/3", 0.9503]], "relaxed_in": "r²SCAN", "starting_structure": "a calculated one from the Materials Project"}, "values": {"electronic_permittivity": 6.42, "refractive_index": 2.53, "principal_refractive_indices": [2.522, 2.522, 2.557], "birefringence": 0.035, "reflectance_below_the_gap": 0.188, "electronic_polarisability_Å3_per_formula_unit": 3.18, "electronic_permittivity_tensor": [[6.36, 0, 0], [0, 6.36, 0], [0, 0, 6.54]], "born_charges_e": [{"site": "Si1", "mean": 2.75, "tensor": [[2.73, 0, 0], [0, 2.73, 0], [0, 0, 2.79]]}, {"site": "Si2", "mean": 2.71, "tensor": [[2.69, 0, 0], [0, 2.69, 0], [0, 0, 2.76]]}, {"site": "Si3", "mean": 2.69, "tensor": [[2.71, 0, 0], [0, 2.71, 0], [0, 0, 2.65]]}, {"site": "Si4", "mean": 2.78, "tensor": [[2.71, 0, 0], [0, 2.71, 0], [0, 0, 2.92]]}, {"site": "Si5", "mean": 2.75, "tensor": [[2.73, 0, 0], [0, 2.73, 0], [0, 0, 2.79]]}, {"site": "C1", "mean": -2.74, "tensor": [[-2.7, 0, 0], [0, -2.7, 0], [0, 0, -2.82]]}, {"site": "C2", "mean": -2.72, "tensor": [[-2.72, 0, 0], [0, -2.72, 0], [0, 0, -2.74]]}, {"site": "C3", "mean": -2.73, "tensor": [[-2.7, 0, 0], [0, -2.7, 0], [0, 0, -2.79]]}, {"site": "C4", "mean": -2.74, "tensor": [[-2.71, 0, 0], [0, -2.71, 0], [0, 0, -2.78]]}, {"site": "C5", "mean": -2.74, "tensor": [[-2.72, 0, 0], [0, -2.72, 0], [0, 0, -2.79]]}]}, "measured": ["Measured on SiC (zincblende, F-43m): electronic permittivity 6.48.", "Measured on SiC (3C, F-43m): electronic permittivity 6.38 (298 K).", "Measured on SiC (α): electronic permittivity 6.7 (from n squared).", "Measured on SiC (phase not stated): refractive index 2.65 (visible).", "Measured on SiC (hexagonal, P63mc): refractive index 2.75 (single crystal, at 413.3 nm, 298 K).", "Measured on SiC (phase not stated): refractive index 2.6 (at 1550 nm, approximate).", "Measured on SiC (phase not stated): size of the birefringence 0.043 (single crystal, at 589 nm).", "Measured on SiC (phase not stated): size of the birefringence 0.043 (visible).", "Measured on SiC (moissanite, P63mc): size of the birefringence 0.043 (synthetic)."], "ground_state": {"method": "r²SCAN", "program": "our DFT code", "energy_above_hull_meV_per_atom": 0, "magnetic_order": "none"}, "notes_on_the_results": {"notes": ["The remaining notes are on the crystal's structure and ground state.", "Another structure of this formula is level with the crystal within the error of its estimate. The estimate rests on a stored DFT result in VASP's r²SCAN, shifted by a fit to the scale of our DFT code's r²SCAN. Only the shift depends on a structure that a learned potential relaxed."]}, "run_times": {"this_property": ["Our DFT code, HSE06 single point (10 atoms, 36 k-points): 9 s on 16 vCPUs (Intel Xeon).", "Our DFT code, HSE06 DFPT permittivity and Born charges with their ground state (10 atoms, 36 k-points): 74 s on 16 vCPUs (Intel Xeon).", "Our DFT code, HSE06 DFPT permittivity and Born charges with their ground state (10 atoms, 144 k-points): 2.2 min on 32 vCPUs (AMD EPYC).", "Together these used 93 vCPU-minutes."]}}